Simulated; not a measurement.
{"formula": "Sr3Co2O6", "space_group": "C2", "property": "Bader charges", "method": {"name": "r²SCAN+U (U = 2.3 eV on Co), with Bader's analysis of the density", "program": "our DFT code", "known_error": "In our tests on over 100 crystals, our DFT code's and VASP's mean charges of an element differed by 0.01 e in the median, and by about 0.3 e at most, in perchlorates, where our DFT code's match a calculation with all the electrons."}, "notes": ["Sites are numbered by element in the order of the structure's list, and are given only where an element's atoms differ by 0.05 e or more.", "A Bader charge is not an oxidation state: in a salt it's usually smaller, and in an alloy it also counts how the atoms share the space.", "Our own script averages the atoms' charges, and gives any maximum of the density on a bond between two like atoms of a non-metal or metalloid to those atoms.", "Electrons between the atoms, as in an electride, count as an atom's unless the density has a maximum there.", "The remaining notes are on the crystal's structure and ground state.", "The crystal's structure is within 0.1 Å of space group Immm.", "r²SCAN+U can choose the wrong magnetic order, or give one to a crystal that really has none.", "With a U, an order of the d orbitals can distort a crystal far more than it really does."], "caution": "The crystal's structure or ground state is in some doubt; see the notes after the results.", "values": {"mean_charges_e": {"Sr": 1.59, "Co": 1.47, "O": -1.28}, "charges_of_unlike_sites_e": {"Sr1": 1.58, "Sr2": 1.62, "Sr3": 1.6, "Sr4": 1.6, "Sr5": 1.56, "Co1": 1.39, "Co2": 1.4, "Co3": 1.62, "O1": -1.28, "O2": -1.22, "O3": -1.22, "O4": -1.23, "O5": -1.27, "O6": -1.27, "O7": -1.35, "O8": -1.35, "O9": -1.37}, "mean_basin_volumes_Å3": {"Sr": 16.0, "Co": 9.3, "O": 13.4}}, "structure": {"cell": {"a": 23.126, "b": 3.866, "c": 11.323, "beta": 119.22}, "sites": [["Sr", "2a", 0, 0, 0], ["Sr", "4c", 0.0007, 0.9996, 0.6847], ["Sr", "4c", 0.18, 0.0033, 0.8477], ["Sr", "4c", 0.18, 0.9959, 0.5122], ["Sr", "4c", 0.189, 0.9993, 0.1897], ["Co", "4c", 0.0964, 0.4959, 0.2619], ["Co", "4c", 0.0969, 0.5033, 0.9324], ["Co", "4c", 0.0977, 0.5006, 0.5973], ["O", "4c", 0.0004, 0.4997, 0.8565], ["O", "4c", 0.0828, 0.5009, 0.4272], ["O", "4c", 0.0849, 0.9996, 0.5859], ["O", "4c", 0.0858, 0.4969, 0.7427], ["O", "4c", 0.0964, 0.0014, 0.2467], ["O", "4c", 0.0969, 0.998, 0.9475], ["O", "4c", 0.1923, 0.4994, 0.032], ["O", "4c", 0.192, 0.4996, 0.3542], ["O", "4c", 0.1941, 0.4998, 0.6927]], "relaxed_in": "r²SCAN+U (U = 2.3 eV on Co)", "starting_structure": "a calculated one from the Materials Project"}, "ground_state": {"method": "r²SCAN+U", "program": "our DFT code", "energy_above_hull_meV_per_atom": 38, "magnetic_order": "antiferromagnetic", "kind_of_order_is_decided_in_this_method": false}, "notes_on_the_results": {"notes": ["The remaining notes are on the crystal's structure and ground state.", "The crystal's relaxation began in space group Immm with 33 atoms in the primitive cell, and didn't keep that symmetry.", "The crystal lies 38 meV per atom above another structure of this formula, one from the Materials Project in space group R-3c.", "The magnetic order is undecided, since the lowest states are too close to rank with confidence.", "The crystal comes out as a metal with its U, which suits insulators: a U favours moments, and an order of charges or orbitals that would open a gap can be missed."]}, "run_times": {"this_property": ["Our DFT code, r²SCAN+U single point with Bader charges (33 atoms, 225 k-points, spin-polarised): 19 min on 16 vCPUs (Intel Xeon)."]}}